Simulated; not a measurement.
{"formula": "AgCd2GaS4", "space_group": "Pmn2_1", "property": "core-level binding energy in X-ray photoemission", "of": {"line": "Ag 3d5/2"}, "method": {"name": "HSE06 without the valence electrons' spin–orbit coupling, with a core electron taken out of one atom in a supercell of 32 atoms, and the valence electrons relaxed (ΔSCF)", "program": "dft", "known_error": "In our tests without moments, this calculation in HSE06 put 15 measured lines of elements past Ti too low by 0.4 to 2.8 eV, so only differences between one element's crystals should be set against measurements."}, "notes": ["The hole leaves the supercell charged. The DFT code adds 0.40 eV for its periodic images, with the electrons' permittivity of 5.6 to 5.8 that it gives in r²SCAN.", "Counted from the valence band's top, an energy tells as much of that top as of the atom's charge, and a spectrum that is counted from the Fermi level would lie higher.", "The energies are the calculation's own, with no measured line to set their scale. In the supercell, the DFT code's search for a lower state of the electrons was off. Satellites, vibrations and surfaces are left out.", "The remaining notes are on the crystal's structure and ground state.", "r²SCAN puts Cu's and Ag's filled d levels too high, so such a compound's gap is typically 0.6 to 1.1 eV too narrow, and can close."], "values": {"binding_energy_from_the_valence_band_top_eV": 364.52, "counted_from": "the valence band's top"}, "structure": {"cell": {"a": 8.178, "b": 6.926, "c": 6.631}, "sites": [["Ag", "2a", 0, 0.1596, 0], ["Cd", "4b", 0.2472, 0.3239, 0.496], ["Ga", "2a", 0, 0.8228, 0.4998], ["S", "2a", 0, 0.1338, 0.6146], ["S", "2a", 0, 0.8201, 0.1557], ["S", "4b", 0.2324, 0.6749, 0.6125]], "relaxed_in": "r²SCAN", "starting_structure": "a measured one from the Crystallography Open Database"}, "ground_state": {"method": "r²SCAN", "program": "dft", "energy_above_hull_meV_per_atom": 0, "magnetic_order": "none"}, "notes_on_the_results": {"notes": ["The same calculation in plain r²SCAN gives 367.20 eV. Part of that difference is the core's own, and alike in all of the element's crystals."]}, "run_times": {"this_property": ["HSE06 single point (16 atoms, 32 k-points): 60 s on 16 vCPUs (Intel Xeon).", "r²SCAN DFPT permittivity and Born charges with their ground state (16 atoms, 54 k-points, 54-point k-mesh for the density and further k-points of its own for the field's response): 80 s on 16 vCPUs (AMD EPYC).", "pydefect, image-charge correction: 2 s on 4 vCPUs (AMD EPYC).", "HSE06 ΔSCF core-level binding energy from a ground state and a spin-polarised core-hole run (32 atoms, 16 k-points): 17 min on 32 vCPUs (AMD EPYC).", "r²SCAN single point (16 atoms, 32 k-points): 17 s on 4 vCPUs (AMD EPYC).", "r²SCAN ΔSCF core-level binding energy from a ground state and a spin-polarised core-hole run (32 atoms, 16 k-points): 69 s on 16 vCPUs (Intel Xeon).", "Together these used 9.8 vCPU-hours."]}}